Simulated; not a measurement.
{"stack_from_the_bottom_up": "Ir(001) | about 3 O atoms per nm² | Ir(001)", "subject": "The electrical resistance and the adhesion of a join that holds foreign atoms, such as an etch, a precursor or the air leaves, as at the floor of a via in a chip's wiring.", "series": ["Conductors on both sides of about 3 O atoms per nm² (what changes is the conductor)", "O between two crystals of Ir(001) (what changes is its amount)"], "method": {"structure": "Plane-wave PAW r²SCAN in our DFT code, at 0 K, with a smooth cutoff centred on 570 eV and no spin–orbit coupling. The slab has 81 atoms and 59 Å², with vacuum beyond it and a dipole correction. Its crystals share one plane lattice, at which each bulk was relaxed along the normal. Each lead's outer planes keep that bulk's spacing, and the upper ones move as one block. The rest was relaxed with 16 k-points in the plane and 0.2 eV of Gaussian smearing, without spin.", "search": "The learned potentials PET-MAD-XS and PET-MAD proposed forms, in 1,035 relaxations and short anneals. Those varied each crystal's translation and twin, the foreign atoms' places, and the number of each lead's atoms at its face (by whole formula units), which come from or go to its bulk. 4 of 4 independent searches ended within 0.01 J/m² of PET-MAD's lowest. r²SCAN relaxed 12 forms, and the lowest that kept both leads' crystals whole is given. The faces, their orientation and the repeat were chosen, and the foreign atoms were kept at the join and from forming a gas's molecules, so their loss wasn't tried.", "resistance": "Landauer transmission at zero bias between two semi-infinite perfect crystals, from plane-wave PAW DFT in our DFT code, in r²SCAN, PBEsol, LAK (the meta-GGA of Lebeda, Aschebrock and Kümmel) and PBEsol+SOC (with spin–orbit coupling), all on one structure. The junction's potential comes from a slab of 177 atoms, with about 15 Å or more of each crystal, k-points that span 38 Å or more, a Gaussian smearing of 0.1 eV and no search for lower electronic states. Each crystal's potential comes from a bulk run of its own. The plane waves fade out smoothly around 570 eV in r²SCAN, 510 eV in PBEsol, 570 eV in LAK and 510 eV in PBEsol+SOC. The conductance per area, G, is averaged over the electrons' energies at 300 K, with the atoms at rest, and is summed over 74 inequivalent k-points in r²SCAN, on a fixed mesh of 12×12. With G₁ and G₂ the perfect crystals' ballistic conductances, the specific resistance is 1/G − (1/G₁ + 1/G₂)/2, a formula that takes the arriving electrons' directions to be randomised. 1 fΩ m² is 10⁻¹⁵ Ω m².", "adhesion": "The work of separation is the least that was found for a cut at the join, with the foreign atoms free to take any place on either face, so a fast crack may need more. The leads' atoms only relax after each such move, though that can rebuild a face. None comes from or goes to the bulk on parting, so the faces keep any vacancies of the join. The potentials relaxed 810 partings, and r²SCAN their best 6. Those came from two independent searches, whose works agreed within 0.01 J/m². They tried other places for the foreign atoms only in cuts that ran among them or within about a plane of the nearest, though then from any depth, and only relaxed the other cuts. Each half keeps the stack's plane lattice, and was shaken and relaxed by r²SCAN, with no other search for reconstructions. The energies are single points with 30 k-points and 0.15 eV of smearing, extrapolated to none, each with a search for lower electronic states, which tries other magnetic orders in r²SCAN only. PBEsol and RPBE use r²SCAN's structures, scaled evenly to their own mean volume of the two leads."}, "checks_and_errors": {"resistance": "This method missed its lab check. On sharp joins of 27 pairs of elemental metals, the main method differed from the resistances measured in cold, mostly sputtered multilayers by a factor of 1.8 on average, with 16 too high, and several off by over threefold. A magnet counted by a quarter of the sum of its two spins' resistances. Without the 4 pairs that mix most in those samples the mean factor was 1.6. Where two pairs' measurements differ by over 75%, it ordered them rightly 83% of the time. Through a layer of h-BN it was many orders of magnitude under the one measurement, whose transferred sheet may not have been in clean contact. We found no usable measurement for a conducting liner, a residue or a compound's join. As a second code, SIESTA with TBtrans repeated 88 of our smaller junctions in PBEsol, on the same structures and by the same formula. Of those, 53 had a liner or residue, and 81 were drawn at random. It gave no result on 2 more. It hadn't finished 2 more. Our DFT code's whole resistance differed from SIESTA's by a median 1.9%, and by at most 17%.", "adhesion": "Works of adhesion missed our lab check, on 12 similar pairs, nearly all with Cu. Clean cells at 0 K differed from the measurements, most of which were made hot, by 99% of their size on average (10 too high).", "our_tests_of_these_stacks": "In 12 stacks, longer leads with refined k-points moved the resistance by under 4%, but by 9% through graphene. In eight, denser k-points moved the work by under 1%. The structure is far less sure. Nearly tied forms have differed twofold in resistance. In ten such joins a repeat of 1.6 to 2 times the area, with nearly the same amount, changed the resistance by a median 11% and by up to 33%. It changed the work by a median 11% and by up to 43%, except that the weakest join's doubled. Those changes include any misses of the searches. In 12 drawn at random, a search of twice the effort from another seed ended over 0.01 J/m² lower twice and higher twice, by up to 0.09 J/m² (about 4% of a typical work). ", "limits": "A join with foreign atoms is in the lowest form that was found with the conductors' faces free to rearrange, and not as a process would leave it. Leads of one conductor are aligned or twinned, so their clean join has no ordinary grain boundary and little or no resistance, whereas two conductors' has its own. The repeat is too small for wide islands. Semilocal functionals can make an oxide or a halide conduct too well."}, "layers_in_r²SCAN": {"lower Ir": {"crystal": "fcc", "surface_cells": 8, "principal_strains_in_the_plane_percent": [0.0, 0.0], "strain_along_the_normal_percent": 0.0}, "O": {"atoms": {"O": 2}, "atoms_per_nm2": 3.4, "range_of_their_heights_A": 1.46}, "upper Ir": {"crystal": "fcc", "surface_cells": 8, "principal_strains_in_the_plane_percent": [0.0, 0.0], "strain_along_the_normal_percent": 0.0, "least_angle_between_its_closest_rows_and_those_of_the_crystal_below_deg": 0}, "the_conductor's_atoms_at_the_join_beyond_two_perfect_faces": -1}, "resistance": {"by_method": {"r²SCAN": {"specific_resistance_fOhm_m2": 0.207, "conductance_per_fOhm_m2": 1.425, "perfect_crystal's_ballistic_conductance_per_fOhm_m2": 2.02, "percent_of_channels_reflected": 29.4, "change_in_the_resistance_on_every_other_k_point_percent": -0.8}, "PBEsol": {"specific_resistance_fOhm_m2": 0.204, "conductance_per_fOhm_m2": 1.441, "perfect_crystal's_ballistic_conductance_per_fOhm_m2": 2.04, "percent_of_channels_reflected": 29.4, "change_in_the_resistance_on_every_other_k_point_percent": -1.0}, "LAK": {"specific_resistance_fOhm_m2": 0.213, "conductance_per_fOhm_m2": 1.394, "perfect_crystal's_ballistic_conductance_per_fOhm_m2": 1.98, "percent_of_channels_reflected": 29.7, "change_in_the_resistance_on_every_other_k_point_percent": 0.5}, "PBEsol+SOC": {"specific_resistance_fOhm_m2": 0.232, "conductance_per_fOhm_m2": 1.336, "perfect_crystal's_ballistic_conductance_per_fOhm_m2": 1.94, "percent_of_channels_reflected": 31.1, "change_in_the_resistance_on_every_other_k_point_percent": -0.3}}, "range_across_methods_as_percent_of_their_mean": 13.4, "what_it_adds_to_a_via_of_10_by_10_nm_in_r²SCAN_ohm": 2.07}, "adhesion": {"the weakest cut": {"work_of_separation_J_m2": {"r²SCAN": 4.77, "PBEsol": 5.01, "RPBE": 3.73}, "O_atoms_on_each_half": {"lower": 0, "upper": 2}, "outer_layers_of_each_relaxed_half_ending_at_its_face": {"lower": "8 Ir / 8 Ir / 8 Ir", "upper": "8 Ir / 7 Ir / 2 O"}, "work_functions_of_the_parted_faces_in_r²SCAN_eV": {"lower half": 5.64, "upper half": 5.81}}}, "other_low_forms": [{"r²SCAN_energy_over_the_given_form_J_m2": 0.017, "r²SCAN_specific_resistance_fOhm_m2": 0.236}, {"r²SCAN_energy_over_the_given_form_J_m2": 0.043, "r²SCAN_specific_resistance_fOhm_m2": 0.241}], "with_copper_for_comparison": {"Cu(111) | about 3 O atoms per nm² | Cu(111)": {"specific_resistance_fOhm_m2": {"r²SCAN": 0.345, "PBEsol": 0.337, "LAK": 0.352}, "work_of_separation_J_m2": {"r²SCAN": 2.54, "PBEsol": 2.65, "RPBE": 1.66}}}, "bonds_and_charges_in_r²SCAN": {"O": {"its_atoms": {"O": {"atoms": 2, "mean_bader_charge_e": -0.85}}, "their_neighbours": {"O-O": {"shortest_A": 2.52}, "O-Ir": {"shortest_A": 1.97, "within_2.48_A": {"for_each_atom": 3.0, "mean_A": 1.97}}}, "the_leads'_atoms_within_its_range_of_heights": {"Ir": {"atoms": 7, "mean_bader_charge_e": 0.08}}, "the_leads'_atoms_that_it_touches_beyond_that_range": {"Ir": {"atoms": 4, "mean_bader_charge_e": 0.28}}}, "the leads' deeper relaxed planes": {"lower Ir": {"Ir": {"atoms": 16, "mean_bader_charge_e": 0.0}}, "upper Ir": {"Ir": {"atoms": 14, "mean_bader_charge_e": 0.0}}}, "net_bader_charge_e_per_nm2": {"O": -2.9}}, "notes": ["From the bottom up, the repeat's layers of atoms around the O are 8 Ir / 8 Ir / 1 O / 7 Ir / 1 O / 8 Ir / 8 Ir, with 1.9, 1.2, 0.7, 0.7, 1.2 and 1.9 Å between their mean heights. The plane there that the fewest bonds between the leads' atoms cross has 83% as many as in the lower crystal, counting a bond as fading from 2.8 to 3.13 Å.", "On parting, 2 Ir of the leads moved by over 1 Å (up to 2.8), and the work includes whatever that rebuilding gains."], "structure": {"about": "The relaxed slab. Its first 16 atoms and its next 16 are perfect crystal, which the lower and the upper lead continue.", "cell_A": [[7.69, 0.0, 0.0], [0.0, 7.69, 0.0], [0.0, 0.0, 31.0]], "atoms_A": [["Ir", 0.0, 0.0, 8.422], ["Ir", 1.922, 1.922, 8.422], ["Ir", 3.845, 3.845, 8.422], ["Ir", 5.767, 5.767, 8.422], ["Ir", 1.922, 5.767, 8.422], ["Ir", 3.845, 0.0, 8.422], ["Ir", 5.767, 1.922, 8.422], ["Ir", 0.0, 3.845, 8.422], ["Ir", 5.767, 0.0, 6.5], ["Ir", 0.0, 1.922, 6.5], ["Ir", 1.922, 3.845, 6.5], ["Ir", 3.845, 5.767, 6.5], ["Ir", 0.0, 5.767, 6.5], ["Ir", 1.922, 0.0, 6.5], ["Ir", 3.845, 1.922, 6.5], ["Ir", 5.767, 3.845, 6.5], ["Ir", 3.779, 5.835, 21.97], ["Ir", 5.702, 0.067, 21.97], ["Ir", 7.624, 1.99, 21.97], ["Ir", 1.857, 3.912, 21.97], ["Ir", 5.702, 3.912, 21.97], ["Ir", 7.624, 5.835, 21.97], ["Ir", 1.857, 0.067, 21.97], ["Ir", 3.779, 1.99, 21.97], ["Ir", 5.702, 5.835, 23.893], ["Ir", 7.624, 0.067, 23.893], ["Ir", 1.857, 1.99, 23.893], ["Ir", 3.779, 3.912, 23.893], ["Ir", 7.624, 3.912, 23.893], ["Ir", 1.857, 5.835, 23.893], ["Ir", 3.779, 0.067, 23.893], ["Ir", 5.702, 1.99, 23.893], ["Ir", 5.773, 0.004, 14.218], ["Ir", -0.003, 1.917, 14.218], ["Ir", 1.909, 3.818, 14.179], ["Ir", 3.872, 5.78, 14.177], ["Ir", 7.634, 5.642, 14.157], ["Ir", 2.048, 0.056, 14.157], ["Ir", 3.847, 1.931, 14.2], ["Ir", 5.759, 3.842, 14.201], ["Ir", 3.862, -0.003, 12.263], ["Ir", 5.77, 1.92, 12.283], ["Ir", 0.004, 3.828, 12.262], ["Ir", 1.929, 5.761, 12.295], ["Ir", 5.777, 5.77, 12.267], ["Ir", 0.0, 0.0, 12.294], ["Ir", 1.92, 1.912, 12.267], ["Ir", 3.839, 3.851, 12.269], ["Ir", 1.924, 0.005, 10.352], ["Ir", 3.848, 1.927, 10.332], ["Ir", 5.763, 3.842, 10.332], ["Ir", -0.005, 5.767, 10.353], ["Ir", 3.841, 5.763, 10.328], ["Ir", 5.77, -0.001, 10.34], ["Ir", 0.001, 1.921, 10.34], ["Ir", 1.926, 3.849, 10.327], ["Ir", 5.737, 5.799, 16.155], ["Ir", 7.61, 0.08, 16.322], ["Ir", 1.892, 1.954, 16.154], ["Ir", 3.861, 3.83, 15.992], ["Ir", 7.62, 3.838, 16.156], ["Ir", 3.852, 0.071, 16.157], ["Ir", 5.734, 1.957, 16.152], ["Ir", 7.598, 5.821, 18.136], ["Ir", 1.87, 0.094, 18.134], ["Ir", 3.784, 1.994, 18.096], ["Ir", 5.697, 3.907, 18.097], ["Ir", 1.732, 3.857, 18.156], ["Ir", 3.834, 5.96, 18.157], ["Ir", 5.712, 0.071, 18.111], ["Ir", 7.621, 1.979, 18.11], ["Ir", 1.852, 5.839, 20.037], ["Ir", 3.773, 0.083, 20.063], ["Ir", 5.701, 1.991, 20.046], ["Ir", 7.609, 3.918, 20.062], ["Ir", 3.783, 3.908, 20.039], ["Ir", 5.69, 5.829, 20.061], ["Ir", 7.63, 0.061, 20.054], ["Ir", 1.862, 2.002, 20.062], ["O", 1.164, 6.526, 15.424], ["O", 2.618, 5.074, 16.888]]}, "run_times": ["r²SCAN relaxation of a bulk crystal, in our DFT code (1 atoms): 8 s on 8 vCPUs (AMD EPYC).", "r²SCAN relaxation of the bulk crystals on their common plane lattice, in our DFT code (1 atoms): 7 s on 16 vCPUs (AMD EPYC).", "search for the stack's forms with the learned potentials PET-MAD-XS and PET-MAD, 4 runs (81 atoms): 1,009 to 1,633 s each on 16 vCPUs (AMD EPYC).", "r²SCAN relaxation of the stack, in our DFT code, 12 runs (80 to 82 atoms): 224 to 1,078 s each on 16 vCPUs (AMD EPYC, Intel Xeon).", "r²SCAN single point of a strained bulk crystal, in our DFT code (1 atoms): 21 s on 16 vCPUs (Intel Xeon).", "r²SCAN single point, in our DFT code, 5 runs (33 to 81 atoms): 887 to 2,311 s each on 16 vCPUs (AMD EPYC, Intel Xeon).", "search for the weakest cut with the learned potentials PET-MAD-XS and PET-MAD, 2 runs (81 atoms): 101 to 161 s each on 16 vCPUs (AMD EPYC).", "r²SCAN relaxation of one of the parted halves, in our DFT code, 12 runs (32 to 49 atoms): 89 to 236 s each on 16 vCPUs (AMD EPYC, Intel Xeon).", "PBEsol relaxation of a bulk crystal, in our DFT code (1 atoms): 5 s on 16 vCPUs (AMD EPYC).", "PBEsol single point, in our DFT code, 3 runs (33 to 81 atoms): 435 to 693 s each on 16 vCPUs (AMD EPYC, Intel Xeon).", "RPBE relaxation of a bulk crystal, in our DFT code (1 atoms): 8 s on 16 vCPUs (AMD EPYC).", "RPBE single point, in our DFT code, 3 runs (33 to 81 atoms): 281 to 766 s each on 16 vCPUs (AMD EPYC, Intel Xeon).", "r²SCAN transmission in our DFT code, 3 runs (177 atoms): 89 to 95 s each on one H100.", "PBEsol transmission in our DFT code (177 atoms): 79 s on one H100.", "LAK transmission in our DFT code (177 atoms): 94 s on one H100.", "PBEsol+SOC transmission in our DFT code (177 atoms): 395 s on one H100."]}